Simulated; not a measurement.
{"formula": "NaLi3TiS4", "space_group": "P-43m", "property": "orbital make-up of the electronic states", "method": {"name": "r²SCAN, with Löwdin's projections of the states", "program": "our DFT code", "known_error": "In our tests on 61 crystals, our DFT code and VASP agreed within 0.05 eV on a centre and 1 point on a share nine times in ten, but another choice of orbitals often changes a share by 10 to 60% of itself, and typically moves a centre by 0.1 eV, or by 0.3 for an early metal's d and 0.7 for a metal's p."}, "notes": ["Our DFT code projects the states on free atoms' orbitals, made orthogonal by Löwdin's method, and our own script averages over energy, so counts and shares are approximate.", "A shell's centre is the mean energy of the middle 80% of its filled states, over all its element's atoms, and its marks are the means around their 10% and 90% points. Its count includes its share of the bonds, so a formally empty shell has one too.", "Energies are from the valence-band top, and states are counted down to −17 eV. A shell may have gaps between its marks, so its centre is a mean and needn't be a level. Weight in a distant band can pull a mark far out, and the centre too.", "The shares of the highest filled and the lowest empty state are means over any states that are degenerate with them. Those within 0.3 eV can differ, since a flatter band nearby can outweigh that state.", "The rest of the states lies in shells that aren't named, such as most elements' outer s, or in no orbital, as between the atoms. Most metals' empty p shells aren't projected on, so their neighbours' counts and shares take in part of that weight.", "The remaining notes are on the crystal's structure and ground state.", "The gap in r²SCAN is typically 20 to 30% too narrow, by our tests."], "values": {"filled_shells": {"Ti 3d": {"electrons_per_atom": 2.7, "centre_eV": null, "lower_mark_eV": null, "upper_mark_eV": -1.3}, "S 3p": {"electrons_per_atom": 5.0, "centre_eV": -1.35, "lower_mark_eV": -2.2, "upper_mark_eV": -0.3}}, "shares_within_0.3_eV_of_the_valence_band_top_percent": {"S 3p": 98, "the rest": 2}, "shares_within_0.3_eV_of_the_conduction_band_bottom_percent": {"Ti 3d": 73, "S 3p": 18, "the rest": 9}, "shares_of_the_highest_filled_state_percent": {"S 3p": 99, "the rest": 1}, "shares_of_the_lowest_empty_state_percent": {"Ti 3d": 77, "S 3p": 14, "the rest": 8}}, "structure": {"cell": {"a": 5.906}, "sites": [["Na", "1a", 0, 0, 0], ["Li", "3c", 0, 0.5, 0.5], ["Ti", "1b", 0.5, 0.5, 0.5], ["S", "4e", 0.2801, 0.2801, 0.2801]], "relaxed_in": "r²SCAN", "starting_structure": "a calculated one, made by putting other elements into a structure from the Materials Project or the Crystallography Open Database and relaxing it with the learned potential PET-OMat"}, "ground_state": {"method": "r²SCAN", "program": "our DFT code", "energy_above_hull_meV_per_atom": 23, "magnetic_order": "none"}, "notes_on_the_results": {"notes": ["Part of Ti 3d lies far down, among the s bands, which pull its lower mark down to −5.5 eV, and can pull its centre too, which comes out at −1.66 eV, so neither is given as a value."]}, "run_times": {"this_property": ["Our DFT code, r²SCAN single point with density of states (9 atoms, 5×5×5 k-mesh, 10×10×10 k-mesh for the density of states): 6 s on 16 vCPUs (AMD EPYC)."]}}